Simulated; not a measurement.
{"formula": "RhCuB", "space_group": "Fdd2", "property": "electric field gradients and quadrupole couplings", "method": {"name": "r²SCAN", "program": "dft", "known_error": "In our tests on 74 crystals, 83 quadrupole couplings of various elements lay typically 10% from the measured ones, and within 25% four times in five, though small ones can be far off."}, "notes": ["The gradients are for atoms at rest. Vzz is the tensor's principal value of largest size. A coupling is the size of eQVzz/h, for the isotope's tabulated quadrupole moment Q (Stone, IAEA, INDC(NDS)-0833, 2021)."], "caution": "Some of these results are doubtful; see the notes after them.", "structure": {"cell": {"a": 8.515, "b": 9.864, "c": 6.472}, "sites": [["Rh", "16b", 0.0205, 0.1358, 0], ["Cu", "16b", 0.0822, 0.1166, 0.5804], ["B", "16b", 0.0561, 0.2305, 0.2752]], "relaxed_in": "r²SCAN", "starting_structure": "a calculated one from the Alexandria database"}, "values": {"sites": {"Rh": {"Vzz_1e21_V_per_m2": -6.18, "asymmetry": 0.92}, "Cu": {"Vzz_1e21_V_per_m2": 2.64, "asymmetry": 0.56, "Vzz_axis": "at 84° to its shortest bond (to B)", "isotope": "63Cu", "quadrupole_coupling_size_MHz": 14.0, "highest_NQR_line_MHz": 7.37}, "B": {"Vzz_1e21_V_per_m2": -0.9, "asymmetry": 0.78, "isotope": "11B", "quadrupole_coupling_size_MHz": 0.881, "highest_NQR_line_MHz": 0.483}}}, "ground_state": {"method": "r²SCAN", "program": "dft", "energy_above_hull_meV_per_atom": 55, "magnetic_order": "none"}, "notes_on_the_results": {"notes": ["By Löwdin's projections, Cu's d orbitals hold 9.70 electrons, and dxy + dx²−y² − (dxz + dyz)/2 − dz² is −0.08, with z along the axis of Vzz. These counts move charge from anions to cations, so they compare only between sites with like neighbours, and to about 0.03 electron. A positive imbalance makes Vzz more positive, but uneven p orbitals, which aren't counted, often outweigh it.", "At Rh and B, a coarser mesh of k-points may change the gradient by up to a quarter, or by 0.04 × 10²¹ V/m² where it is small.", "Where the asymmetry is near 1, Vzz's sign and axis say little."]}, "run_times": {"this_property": ["r²SCAN single point with electric field gradients, 2 runs (12 atoms): 14 s (9×9×9 k-mesh) and 23 s (1,536 k-points) on 16 vCPUs (AMD EPYC).", "r²SCAN single point (12 atoms, 9×9×9 k-mesh): 11 s on 16 vCPUs (AMD EPYC).", "Together these used 13 vCPU-minutes."]}}